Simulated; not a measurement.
{"fragment": "RuCp2", "formula": "RuC10H10", "covered_by": "NH*, 6 in the cell, or 3.8 a nm²", "abbreviations": {"Cp": "cyclopentadienyl, C5H5"}, "face": "Ru(0001)", "about": "Part of a network of reactions for the thermal atomic layer deposition of Ru on itself. The slab was cut from the crystal at rev-vdW-DF2's lattice (a = 2.711, c = 4.276 Å), and is 6.4 Å thick, with its lowest 50% of atoms held. In rev-vdW-DF2's tests of this slab with Cl, CO and an adatom, a finer k-mesh than the energies' moved an energy of adsorption by up to 0.01 eV (0.5%), a wider cell (where the site was the same) by 0.01 eV (0.6%), and more held layers by 0.07 eV (3.3%), where the percentages are of those energies' mean size.", "method": "Plane-wave PAW DFT in our DFT code. rev-vdW-DF2 made the structures and vibrations, from starts that learned potentials proposed, and r²SCAN+rVV10, optB88-vdW and RPBE are single points on those structures. optB88-vdW is close kin to rev-vdW-DF2, so their agreement shows little. RPBE has no dispersion, so it binds large fragments too weakly, to the slab and to each other. A star marks what is adsorbed. Energies are electronic, with no zero-point energy unless they say so. PET-MAD ran with D3 dispersion. The slab is Ru100, with its lowest 50 atoms held, in a cell of 1.59 nm² by 27.5 Å, with a dipole correction. Its k-mesh is 2×2 shifted for structures and 3×3 shifted for energies, which are extrapolated from a Gaussian smearing of 0.2 eV. Each energy had a search for lower electronic states. rev-vdW-DF2's also tested for a magnet, and the other methods have spin only where it found one. In a bond or a structure the slab's atoms are marked (s) and the layer's (l), and z is from the slab's highest atom under the layer alone. Atoms count as bonded within 1.22 times the sum of their covalent radii plus 0.1 Å, and hollows of different stacking aren't told apart. Wavenumbers are with the slab held still, so by the reduced mass the stretch of a bond to one of its atoms is too low, by up to about half where that atom is much the lighter. The layer is held still too, so the stretch of a heavy atom's bond to one of its light atoms can be several times too low. The layer's copies are spectators, and whatever the equation names is added to them. Every structure has that same count, which stay whole on the slab but are arranged anew, and its energy is taken against the layer alone, as its own search arranged it, which needn't be the lowest way. What is added can squeeze the spectators into the rest of a small cell, which can cost more than on a wide face at this coverage. Only a metal atom that is added, bare or in a complex, may bond to spectators, and not if one of its ligands is their like. Any other bond to one counts as another species, and so as another step. Whether such a layer would form, or last at a process's temperature, isn't tested here.", "the_layer_alone_in_rev-vdW-DF2": {"copies_by_their_bonds": {"N to 3 Ru": 6}}, "known_errors": ["Against 9 binding energies of H, O and small molecules on Ru, Rh and Ir, derived from measurements, the mean absolute error was 0.33 eV (29% of the mean size) in rev-vdW-DF2, 0.49 (43%) in r²SCAN+rVV10, 0.33 (29%) in optB88-vdW and 0.29 (25%) in RPBE. In rev-vdW-DF2, all of them were too strong. RPBE's error is mostly that of NH₃ and two alkanes, which it binds too weakly or not at all. In rev-vdW-DF2, 7 differences between them of over 0.2 eV (0.61 on average) were 25% off, and 100% had the right sign. So rev-vdW-DF2 missed our pass mark (0.2 eV and 25%, with differences under 50% off and 85% right in sign). Trends between faces are barely tested. No measured case had a halogen, a precursor or a large ligand, or was on Mo or a compound.", "In all 26 whole reactions that were checked against tabulated enthalpies (of metal halides, carbonyls and RuO₄), all four methods put the way from the gaseous precursor to the film too far uphill, by a mean 1.6 to 1.9 eV a molecule (47% to 57% of the mean size). Their spread doesn't show this error, and how it's shared among the steps is unknown.", "That check is of clean faces. Among spectators only two values were checked, water's binding among O on Ru and CO's barrier to burning among O on Rh (with 0.44 of a layer, against the measured 0.5), and the mean absolute error was 0.18 eV (20% of the mean size) in rev-vdW-DF2, 0.33 (37%) in r²SCAN+rVV10, 0.18 (21%) in optB88-vdW and 0.27 (30%) in RPBE. These are too few for a pass.", "A lower arrangement may exist. A fragment that is no step's reactant has seldom had such a start.", "Of 161 random states and tops on covered faces, a search twice as long from another seed found one lower by over 0.1 eV for 29 (18%), by 1.12 eV at most, and only a higher one for 25. It found one for 1 of the 2 that had none.", "In 14 random cases with no spin in the narrower cells, VASP's r²SCAN+rVV10 gave the saddles' heights over their two ends within 0.008 eV of this program's on average (1.0% of their mean size), and 0.04 eV at worst."], "search": "The learned potential PET-MAD relaxed 56 starts, and then 32 changes to the lowest. The starts brought the free molecule down onto the layer or into a hole in it, or took its poses from the clean face, so a lower form may lie behind a barrier. Another learned potential relaxed the lowest again. DFT relaxed 5 of the proposed structures.", "reaction": "RuCp2(g) → RuCp2*", "its_energy_eV": {"covered": {"rev-vdW-DF2": -0.71, "r²SCAN+rVV10": -0.87, "optB88-vdW": -0.85, "RPBE": 0.16, "range": "1.03 eV, 159% of their mean size (0.16 eV without RPBE)", "signs": "differ, but only by RPBE's"}, "clean": {"rev-vdW-DF2": -1.12, "r²SCAN+rVV10": -1.43, "optB88-vdW": -1.06, "RPBE": 0.53}}, "rise_from_the_clean_face_eV": {"rev-vdW-DF2": 0.41, "r²SCAN+rVV10": 0.57, "optB88-vdW": 0.21, "RPBE": -0.37, "range": "0.94 eV, 241% of their mean size (0.36 eV without RPBE)", "signs": "differ, but only by RPBE's"}, "in_rev-vdW-DF2": {"bonded": "it lies clear of the slab", "bonded_on_the_clean_face": "C to 1 Ru (×3)", "bonds_to_the_slab_Å": "none, and the nearest contact is 3.08 Å", "own_bonds_Å": {"Ru1–C2": 2.19, "Ru1–C4": 2.18, "C2–C4": 1.43, "Ru1–C6": 2.18, "C4–C6": 1.43, "Ru1–C8": 2.19, "C6–C8": 1.43, "Ru1–C10": 2.2, "C2–C10": 1.44, "C8–C10": 1.43, "Ru1–C12": 2.2, "Ru1–C14": 2.19, "C12–C14": 1.43, "Ru1–C16": 2.18, "C14–C16": 1.43, "Ru1–C18": 2.18, "C16–C18": 1.43, "Ru1–C20": 2.2, "C12–C20": 1.44, "C18–C20": 1.43}, "bader_charge_e": -0.0, "bader_charges_e": {"Ru1": 0.6, "C2": -0.13, "C4": -0.11, "C6": -0.11, "C8": -0.1, "C10": -0.12, "C12": -0.12, "C14": -0.1, "C16": -0.11, "C18": -0.11, "C20": -0.12}, "work_function_eV": {"the_layer_alone": 4.18, "with_it": 3.96}, "wavenumbers_cm-1": "17 27 33 45 58 67 74 150 161 325 380 383 385 439 441 578 581 585 587 792 795 798 799 809 819 820 825 833 844 869 878 884 894 979 984 990 994 1032 1035 1042 1043 1094 1099 1238 1238 1331 1333 1351 1354 1393 1394 1397 1398 3079 3093 3095 3107 3131 3132 3138 3139 3148 3149", "to_the_nearest_spectators_Å": ["H21–H(l) 2.54", "Ru1–H(l) 2.62", "C2–H(l) 2.95"], "structure_Å": "Ru1 0.00 0.00 4.72; C2 0.23 -1.90 3.65; H3 0.78 -2.01 2.72; C4 0.77 -2.03 4.98; H5 1.80 -2.25 5.23; C6 -0.30 -1.80 5.91; H7 -0.21 -1.83 6.99; C8 -1.49 -1.54 5.17; H9 -2.47 -1.34 5.59; C10 -1.17 -1.60 3.77; H11 -1.86 -1.47 2.94; C12 -0.34 2.02 3.92; H13 -1.01 2.28 3.10; C14 -0.68 2.00 5.31; H15 -1.66 2.21 5.73; C16 0.50 1.65 6.05; H17 0.57 1.56 7.13; C18 1.57 1.47 5.11; H19 2.60 1.20 5.36; C20 1.05 1.69 3.80; H21 1.60 1.64 2.86; H(l) 3.82 2.66 2.17; H(l) -0.26 0.23 2.12; H(l) -0.38 -4.39 2.20"}, "notes": ["RuCp2* is bound differently on the clean face (C to 1 Ru (×3)), so the two faces' values are of unlike states."], "run_times": ["a search for a fragment's layers with the learned potential PET-MAD (162 atoms): 2,599 s on 16 vCPUs (AMD EPYC).", "anneals by molecular dynamics, and relaxations with a learned potential, and not DFT (112 atoms): 93 s on one shared H100.", "relaxations with a learned potential, and not DFT, 2 runs (112 to 133 atoms): 1 to 2 s each on one shared H100.", "rev-vdW-DF2 relaxation of a slab in our DFT code, 9 runs (112 to 133 atoms): 84 to 1,678 s each on 16 vCPUs (AMD EPYC, Intel Xeon).", "rev-vdW-DF2 single point on a slab in our DFT code, with a search for lower electronic states, 4 runs (112 to 133 atoms): 53 to 970 s each on 16 vCPUs (AMD EPYC).", "a search for a fragment's poses with the learned potential PET-MAD (121 atoms): 428 s on 16 vCPUs (AMD EPYC).", "a search for a fragment's poses among spectators with the learned potential PET-MAD, 2 runs (133 atoms): 316 to 318 s each on 16 vCPUs (AMD EPYC).", "r²SCAN+rVV10 single point on a slab in our DFT code, with a search for lower electronic states, 2 runs (112 to 133 atoms): 317 to 1,060 s each on 16 vCPUs (AMD EPYC, Intel Xeon).", "optB88-vdW single point on a slab in our DFT code, with a search for lower electronic states, 2 runs (112 to 133 atoms): 142 to 305 s each on 16 vCPUs (AMD EPYC).", "RPBE single point on a slab in our DFT code, with a search for lower electronic states, 2 runs (112 to 133 atoms): 80 to 122 s each on 16 vCPUs (AMD EPYC).", "rev-vdW-DF2 force constants of an adsorbate by finite differences in our DFT code, 4 runs (133 atoms): 1,157 to 1,764 s each on 16 vCPUs (AMD EPYC, Intel Xeon)."]}